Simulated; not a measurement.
{"material": "amorphous SiO₂/largely crystalline HfO₂ with an oxide layer of 75% B and 25% La", "family": "dipole layers between amorphous silica and largely crystalline hafnia", "design": {"dopant": "B", "codopant": "La", "share": 25}, "added_cations_1e14_per_cm2": {"B": 5.44, "La": 1.81}, "method": "Learned potentials made this structure. NEP89 quenched the two films, and PET-MAD relaxed them, and then, with every mass set to 25 u, melted the middle of the stack at 5000 K, held it at 3200 K for 4.5 ps, cooled it to 1400 K in 9 ps and then to 100 K, and relaxed it. r²SCAN at 500 eV (PAW, Γ point, dipole correction) then relaxed it for up to 12 steps, towards 0.12 eV/Å. Atoms tagged 0 stayed where the potentials put them, and those tagged 2 moved as one body. The undoped stacks' and crystalline oxides' values were calculated beforehand in the DFT code, with the same PAW files. A threshold shift is the vacuum step of a blank, which is the same stack with a layer of HfO₂, less this stack's.", "check_against_measurements": "This method missed its check: for six elements, differences between mean shifts were 0.32 V off, where 0.25 was allowed and predicting no change gives 0.44. That supports a large change's direction, and not its size. The other quantities are unchecked.", "limits": "There is no silicon channel, gate metal or fixed charge, and the layer was put at the interface by hand. The potentials have no explicit long-range electrostatics. PET-MAD's energies favour large dipoles more than r²SCAN's do, so it probably exaggerates differences between layers. The slab's free faces can set its gap. The melt's height is fixed by an assumed volume for each oxide, which the added thickness mostly repeats.", "note": "This is one small glass. Its step scatters from glass to glass by 0.6 to 1.2 V, depending on the layer, so only the mean of many is a prediction. A state's shares are as the DFT code divides it among the atoms, and another division would give other shares.", "zero_of_the_shifts": "The blank only adds HfO₂ to HfO₂, which should shift nothing, yet its vacuum step lies 0.26 ± 0.05 V from that of the stack with no layer, for an unknown cause. So the zero of these shifts is unsure by about that much, and those from the blank were mostly more negative than the measured ones.", "threshold_shift_of_all_cells_V": {"mean": -0.348, "standard_error": 0.078, "cells": 126, "mean_from_the_stack_with_no_layer": -0.085}, "r2SCAN": {"vacuum_step_hafnia_less_silica_eV": -1.687, "slab_gap_eV": 4.084, "highest_filled_state_shares": {"O": 0.93, "Si": 0.0, "Hf": 0.03, "B": 0.03, "La": 0.0}, "lowest_empty_state_shares": {"O": 0.4, "Si": 0.0, "Hf": 0.6, "B": 0.0, "La": 0.0}, "threshold_shift_V": 0.66, "largest_force_left_eV_per_angstrom": 0.076, "dopants": {"B": {"effective_coordination_number": 2.9, "oxygen_bond_angstrom": 1.369, "share_of_its_oxygens_on_Si": 0.11, "share_of_its_oxygens_on_Hf": 0.78}, "La": {"effective_coordination_number": 4.91, "oxygen_bond_angstrom": 2.416, "share_of_its_oxygens_on_Si": 0.45, "share_of_its_oxygens_on_Hf": 0.55}}, "Si_O_Si_bridges": 45, "oxygens_on_one_Si": 6, "O_O_bonds": 0}, "structure_from_the_learned_potentials": {"cell_angstrom": [10.5, 10.5, 29.0], "elements": "O Si O Si O O O O O O Si O Si O O O O Si O Si O O O Si O O Si O O O O Si Si Si O O Si O Si O O O O O O O Si Si Si O Si O Si Si O Si O O O O Si O Si Si O O O O O O Si O O Hf O O O O O O O Hf O O Hf O O Hf Hf Hf Hf O O O O O Hf O O O O O Hf O Hf Hf Hf O Hf O Hf Hf O O O Hf O Hf Hf O O O O Hf O O O O O O Hf O O Hf O O Hf O O Hf Hf O O O O O O O B O O O La O B B O B B B La O O O", "tags": "10001100010110110101101110011001111100011100111000100111100001000000010011211212221112221112221121211221212112211211211221221222211222112112221111111111111111111111", "positions_angstrom": [[1.363, 2.775, 10.676], [8.499, 0.38, 6.589], [6.005, 5.307, 8.181], [9.253, 5.872, 7.124], [7.848, 1.633, 12.412], [7.044, 3.626, 10.021], [2.183, 1.842, 8.37], [8.112, 10.235, 8.032], [0.698, 2.908, 6.449], [6.048, 9.069, 9.446], [9.8, 2.844, 7.296], [9.961, 6.564, 10.703], [1.008, 1.679, 9.52], [5.594, 0.103, 7.562], [3.324, 3.726, 12.344], [0.591, 8.792, 12.348], [1.512, 9.627, 8.038], [6.461, 8.764, 10.97], [10.091, 1.973, 8.633], [8.615, 7.014, 9.964], [4.493, 3.992, 10.076], [7.318, 10.379, 5.577], [6.797, 1.005, 9.883], [4.762, 3.538, 11.632], [5.257, 2.001, 11.75], [7.854, 5.862, 6.292], [1.434, 7.113, 6.275], [3.027, 9.627, 11.907], [2.913, 8.103, 9.952], [1.994, 0.681, 6.009], [9.397, 4.352, 7.662], [0.387, 7.918, 13.726], [1.468, 10.092, 11.854], [1.728, 3.573, 12.04], [5.209, 7.914, 11.516], [6.503, 10.053, 11.989], [5.011, 2.874, 6.374], [5.503, 6.865, 6.074], [4.252, 7.87, 6.082], [7.376, 6.06, 10.417], [10.011, 6.609, 13.325], [1.009, 0.28, 10.419], [9.069, 6.907, 8.387], [4.816, 9.271, 5.366], [8.05, 8.362, 10.74], [3.124, 6.992, 12.505], [7.342, 4.669, 11.252], [2.5, 8.381, 8.43], [2.096, 2.129, 6.765], [8.59, 2.023, 6.566], [3.548, 8.103, 11.467], [5.71, 4.23, 5.793], [5.738, 3.947, 9.057], [10.058, 5.654, 12.029], [8.769, 4.616, 12.037], [6.641, 1.16, 11.497], [1.041, 2.959, 13.382], [1.685, 7.072, 7.894], [0.053, 6.23, 6.156], [9.991, 10.393, 6.283], [1.025, 9.971, 6.508], [5.987, 4.521, 12.194], [6.66, 10.376, 8.744], [6.28, 5.552, 6.58], [3.852, 8.416, 7.548], [5.303, 1.534, 5.492], [3.381, 3.003, 6.34], [5.571, 2.79, 7.918], [1.128, 8.597, 5.68], [1.169, 0.654, 13.021], [5.718, 0.02, 5.939], [2.946, 6.941, 5.589], [6.507, 8.428, 17.671], [4.521, 9.505, 18.29], [6.368, 9.35, 21.814], [4.676, 8.032, 19.608], [1.305, 10.493, 19.893], [6.366, 4.103, 21.816], [1.624, 6.671, 17.423], [8.118, 3.777, 23.627], [8.118, 9.029, 23.627], [4.616, 5.218, 22.109], [1.652, 7.51, 14.7], [1.15, 2.672, 19.583], [9.872, 1.794, 19.561], [9.867, 9.351, 21.811], [1.124, 1.335, 23.574], [8.116, 10.466, 22.101], [0.086, 2.628, 16.325], [8.284, 9.506, 18.262], [4.77, 4.488, 17.906], [9.87, 1.377, 21.62], [4.618, 1.335, 23.574], [2.864, 4.104, 21.816], [8.095, 8.047, 19.679], [3.247, 0.664, 17.81], [4.618, 10.465, 22.102], [10.116, 1.232, 17.726], [1.115, 3.775, 23.634], [2.536, 8.806, 18.6], [4.668, 0.308, 19.954], [6.367, 6.628, 21.625], [2.866, 7.881, 23.206], [4.452, 2.849, 19.42], [2.866, 2.628, 23.201], [2.845, 1.704, 19.559], [9.867, 2.631, 23.202], [6.284, 7.75, 15.242], [0.906, 8.381, 16.43], [1.112, 9.028, 23.628], [1.117, 5.216, 22.109], [9.849, 6.837, 19.498], [2.748, 4.903, 18.25], [2.869, 1.381, 21.614], [6.146, 0.48, 17.787], [2.705, 6.658, 19.488], [4.613, 3.775, 23.63], [6.382, 6.92, 19.54], [8.045, 4.441, 18.09], [9.87, 4.1, 21.815], [8.11, 1.338, 23.571], [6.408, 5.729, 17.924], [1.123, 6.588, 23.578], [1.116, 10.467, 22.101], [6.311, 3.164, 17.861], [2.872, 6.631, 21.622], [2.865, 9.356, 21.819], [9.866, 6.627, 21.624], [8.119, 6.587, 23.58], [4.353, 5.03, 16.081], [6.273, 1.826, 19.382], [6.365, 1.378, 21.615], [4.618, 9.025, 23.627], [6.368, 7.879, 23.206], [1.922, 9.999, 16.227], [8.073, 5.514, 20.025], [9.867, 7.883, 23.203], [4.603, 5.558, 19.858], [9.438, 5.846, 17.898], [6.365, 2.63, 23.199], [8.119, 5.217, 22.107], [4.617, 6.584, 23.584], [1.039, 5.621, 20.038], [1.027, 4.414, 16.611], [1.01, 4.994, 11.93], [6.245, 0.808, 15.296], [8.205, 2.876, 19.494], [4.437, 8.32, 16.599], [5.822, 8.121, 16.409], [1.02, 8.095, 20.084], [2.001, 1.882, 16.252], [10.046, 8.766, 14.864], [4.102, 6.672, 14.603], [8.041, 10.458, 16.494], [1.578, 9.185, 19.514], [1.738, 5.255, 17.337], [10.131, 1.554, 14.608], [0.61, 1.699, 13.665], [2.371, 0.696, 16.698], [6.752, 0.505, 16.462], [8.154, 0.051, 14.092], [8.192, 0.305, 19.808], [10.004, 8.588, 17.932], [8.836, 3.463, 16.606]]}, "structure_after_r2SCAN": {"cell_angstrom": [10.5, 10.5, 29.0], "elements": "O Si O Si O O O O O O Si O Si O O O O Si O Si O O O Si O O Si O O O O Si Si Si O O Si O Si O O O O O O O Si Si Si O Si O Si Si O Si O O O O Si O Si Si O O O O O O Si O O Hf O O O O O O O Hf O O Hf O O Hf Hf Hf Hf O O O O O Hf O O O O O Hf O Hf Hf Hf O Hf O Hf Hf O O O Hf O Hf Hf O O O O Hf O O O O O O Hf O O Hf O O Hf O O Hf Hf O O O O O O O B O O O La O B B O B B B La O O O", "tags": "10001100010110110101101110011001111100011100111000100111100001000000010011211212221112221112221121211221212112211211211221221222211222112112221111111111111111111111", "positions_angstrom": [[1.339, 2.847, 10.645], [8.499, 0.38, 6.589], [6.005, 5.307, 8.181], [9.253, 5.872, 7.124], [7.819, 1.681, 12.342], [7.05, 3.653, 10.025], [2.183, 1.842, 8.37], [8.112, 10.235, 8.032], [0.698, 2.908, 6.449], [6.004, 9.085, 9.45], [9.8, 2.844, 7.296], [9.93, 6.685, 10.721], [1.005, 1.727, 9.511], [5.594, 0.103, 7.562], [3.284, 3.766, 12.317], [0.517, 8.94, 12.289], [1.512, 9.627, 8.038], [6.411, 8.807, 10.976], [10.091, 1.973, 8.633], [8.582, 7.063, 9.954], [4.488, 4.03, 10.065], [7.318, 10.379, 5.577], [6.772, 1.032, 9.849], [4.733, 3.587, 11.627], [5.215, 2.045, 11.715], [7.854, 5.862, 6.292], [1.434, 7.113, 6.275], [3.003, 9.688, 11.89], [2.914, 8.127, 9.939], [1.994, 0.681, 6.009], [9.397, 4.352, 7.662], [0.343, 8.096, 13.68], [1.454, 10.204, 11.837], [1.691, 3.668, 11.997], [5.159, 7.967, 11.573], [6.426, 10.117, 11.958], [5.011, 2.874, 6.374], [5.503, 6.865, 6.074], [4.252, 7.87, 6.082], [7.359, 6.092, 10.406], [10.069, 6.709, 13.338], [1.006, 0.338, 10.394], [9.069, 6.907, 8.387], [4.816, 9.271, 5.366], [7.994, 8.401, 10.744], [3.018, 7.054, 12.448], [7.341, 4.706, 11.252], [2.5, 8.381, 8.43], [2.096, 2.129, 6.765], [8.59, 2.023, 6.566], [3.497, 8.168, 11.442], [5.71, 4.23, 5.793], [5.738, 3.947, 9.057], [10.059, 5.759, 12.027], [8.766, 4.719, 12.054], [6.598, 1.215, 11.452], [0.915, 3.104, 13.323], [1.685, 7.072, 7.894], [0.053, 6.23, 6.156], [9.991, 10.393, 6.283], [1.025, 9.971, 6.508], [5.976, 4.553, 12.179], [6.66, 10.376, 8.744], [6.28, 5.552, 6.58], [3.852, 8.416, 7.548], [5.303, 1.534, 5.492], [3.381, 3.003, 6.34], [5.571, 2.79, 7.918], [1.128, 8.597, 5.68], [1.23, 0.814, 12.971], [5.718, 0.02, 5.939], [2.946, 6.941, 5.589], [6.463, 8.987, 17.47], [4.351, 10.065, 18.007], [6.252, 9.881, 21.555], [4.498, 8.517, 19.265], [1.194, 11.021, 19.629], [6.249, 4.634, 21.556], [1.542, 7.132, 17.266], [8.002, 4.308, 23.367], [8.001, 9.559, 23.368], [4.499, 5.748, 21.85], [1.672, 7.9, 14.623], [1.06, 3.231, 19.446], [9.8, 2.35, 19.303], [9.75, 9.882, 21.552], [1.008, 1.866, 23.315], [8.0, 10.997, 21.842], [-0.016, 3.118, 15.951], [8.231, 10.005, 18.065], [4.692, 4.978, 17.696], [9.753, 1.907, 21.36], [4.502, 1.866, 23.314], [2.748, 4.635, 21.557], [7.997, 8.579, 19.48], [3.098, 1.234, 17.542], [4.502, 10.996, 21.842], [10.141, 1.856, 17.466], [0.998, 4.306, 23.375], [2.349, 9.358, 18.236], [4.527, 0.797, 19.7], [6.251, 7.158, 21.365], [2.75, 8.412, 22.946], [4.375, 3.352, 19.193], [2.75, 3.159, 22.942], [2.729, 2.252, 19.308], [9.751, 3.161, 22.943], [6.441, 8.488, 15.028], [0.924, 8.876, 16.289], [0.996, 9.559, 23.369], [1.0, 5.746, 21.849], [9.76, 7.353, 19.246], [2.66, 5.345, 18.027], [2.753, 1.912, 21.354], [5.926, 1.042, 17.555], [2.614, 7.15, 19.234], [4.496, 4.306, 23.37], [6.277, 7.454, 19.28], [7.965, 4.976, 17.779], [9.754, 4.631, 21.556], [7.993, 1.869, 23.312], [6.303, 6.264, 17.666], [1.007, 7.118, 23.318], [0.999, 10.998, 21.841], [6.233, 3.678, 17.607], [2.755, 7.162, 21.362], [2.749, 9.886, 21.56], [9.75, 7.158, 21.365], [8.002, 7.118, 23.32], [4.28, 5.513, 15.876], [6.194, 2.347, 19.131], [6.249, 1.908, 21.356], [4.502, 9.555, 23.368], [6.251, 8.41, 22.947], [1.863, 10.526, 15.907], [7.959, 6.045, 19.752], [9.751, 8.414, 22.944], [4.515, 6.066, 19.618], [9.316, 6.424, 17.617], [6.248, 3.16, 22.94], [8.002, 5.748, 21.847], [4.501, 7.115, 23.324], [0.924, 6.133, 19.784], [0.928, 4.905, 16.375], [1.002, 5.098, 11.846], [6.067, 1.096, 15.087], [8.145, 3.427, 19.195], [4.457, 8.867, 16.304], [5.851, 8.747, 16.177], [0.955, 8.622, 19.848], [1.919, 2.413, 15.897], [9.965, 8.971, 14.772], [4.156, 7.142, 14.43], [7.929, 11.122, 16.409], [1.444, 9.717, 19.228], [1.646, 5.71, 17.123], [10.023, 1.656, 14.475], [0.542, 1.805, 13.588], [2.27, 1.238, 16.385], [6.59, 1.022, 16.278], [7.998, 0.116, 14.053], [8.091, 0.86, 19.545], [9.962, 9.139, 17.74], [8.759, 3.999, 16.294]]}, "run_times": ["melt and quench of 2 cells with the learned potential PET-MAD, 64 runs (164 atoms): 2,804 to 8,060 s each on 4 vCPUs (AMD EPYC, Intel Xeon).", "r²SCAN relaxation, 128 runs (164 atoms): 140 to 1,223 s each on 16 vCPUs (AMD EPYC, Intel Xeon).", "HSE06 single point, 4 runs (164 atoms): 433 to 554 s each on 16 vCPUs (AMD EPYC)."]}